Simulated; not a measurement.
{"property": "how strain changes a point defect's energies", "host": "rock-salt TiN", "formula": "TiN", "defect": "Cd on a site of Ti", "symbol": "Cd_Ti", "method": "Plane-wave PAW DFT, in a supercell of 128 sites with 6×6×6 k-points, Methfessel–Paxton smearing of 0.2 eV and the defect's own symmetry, at 0 K and without vibrations, dispersion or spin–orbit coupling. It started on that site and was rattled and relaxed, and no other site was searched. PBEsol relaxed the atoms to 0.005 eV/Å without strain, and to 0.01 at each strain of the series. r²SCAN and RPBE each moved the atoms again, without strain. Each method has its own lattice and elastic constants, and its cutoff's middle is 510 eV in PBEsol, 570 eV in r²SCAN and 510 eV in RPBE. Each relaxed cell was searched for lower electronic states of that symmetry. A strained one starts from the unstrained structure and magnetic order, so another form may come lower under strain. Dipoles come from the stress less the perfect supercell's, averaged over the defect's own symmetry.", "known_error": "On about 4×4×4 k-points the main method (PBEsol, or RPBE in Fe, Co and Ni) missed 63 measured volumes of solutes and vacancies in elemental metals by just over 25% of their mean size on average, with every clear sign right, which narrowly fails a mark that was set beforehand. It was worst in iron and for both vacancies that were checked, whose contractions came out about twice the measured ones. No compound was checked. The series' departures from straight lines depend on the k-mesh, and are unsure.", "definitions": "Strain and stress are positive in tension. The conventional cell's a lies along x and its b in the plane of x and y, and tensors are listed as xx, yy, zz, yz, xz and xy. The elastic dipole is minus the formation energy's slope in the strain, with the atoms' chemical potentials fixed. The relaxation volume is that energy's slope in the pressure, where 1 Å³ is 6.24 meV/GPa. It's the crystal's change of volume at a fixed number of sites. An atom's listed neighbours are only its nearest, and may leave out bonds that are over about a tenth longer. Under biaxial strain the crystal is a film on the named plane with a free face, and under uniaxial stress a bar along the named direction with free sides, both by linear elasticity.", "notes": [], "host_crystal": {"space_group": "Fm-3m", "a_b_c_Å": {"PBEsol": [4.204, 4.204, 4.204], "r²SCAN": [4.232, 4.232, 4.232], "RPBE": [4.274, 4.274, 4.274]}, "volume_per_atom_Å3": {"PBEsol": 9.29, "r²SCAN": 9.47, "RPBE": 9.76}, "bulk_modulus_GPa": {"PBEsol": 301, "r²SCAN": 296, "RPBE": 262}, "elastic_constants_in_PBEsol_GPa": {"C11": 644, "C12": 129, "C44": 173}}, "structure_in_PBEsol": {"point_group_within_0.04_Å": "m-3m", "in_words": "One Cd has 6 N at 2.23 Å, and lies on a site of Ti, which in the perfect crystal has 6 neighbours at a mean 2.10 Å.", "nearest_atoms_Å": ["Cd 0.00 0.00 0.00", "N 2.23 0.00 0.00", "N 0.00 0.00 -2.23", "N 0.00 0.00 2.23", "N 0.00 -2.23 0.00", "N 0.00 2.23 0.00", "N -2.23 0.00 0.00"]}, "Bader_charges_and_volumes_in_PBEsol": "Cd +1.01 e and 11.5 Å³; the perfect host's N -1.73 e and 10.8 Å³; the perfect host's Ti +1.73 e and 7.8 Å³", "elastic_dipole_eV": {"PBEsol": [12.8, 12.8, 12.8, 0.0, 0.0, 0.0], "r²SCAN": [12.8, 12.8, 12.8, 0.0, 0.0, 0.0], "RPBE": [12.5, 12.5, 12.5, 0.0, 0.0, 0.0]}, "relaxation_volume_Å3": {"PBEsol": 6.8, "r²SCAN": 6.9, "RPBE": 7.6}, "slopes_of_the_formation_energy": {"meV_per_%_of_biaxial_strain": {"(0 0 1)": {"PBEsol": -205, "r²SCAN": -200, "RPBE": -192}}, "meV_per_%_of_strain_under_uniaxial_stress": {"[1 0 0]": {"PBEsol": -85, "r²SCAN": -82, "RPBE": -78}}}, "agreement_of_the_methods": "Each of the defect's volumes and slopes has 3 methods. Of the 3 that aren't close to zero, they agree on every sign, and their range is a median 8% of the largest size.", "series_in_PBEsol": {"hydrostatic_pressure": {"volume_change_%": [-1.5, 0.0, 1.5], "pressure_GPa": [4.67, 0.0, -4.36], "defect": {"change_in_formation_energy_meV": [195, 0, -190], "mean_distance_from_Cd_to_its_6_nearest_N_Å": [2.214, 2.226, 2.238]}}, "biaxial_strain_on_(0 0 1)": {"strain_%": [-2.0, -1.0, 0.0, 1.0, 2.0], "stress_GPa": [-16.43, -7.69, 0.0, 6.76, 12.67], "volume_change_per_unit_strain": 1.6, "defect": {"change_in_formation_energy_meV": [416, 207, 0, -204, -406], "mean_distance_from_Cd_to_its_6_nearest_N_Å": [2.201, 2.213, 2.226, 2.239, 2.253]}}, "uniaxial_stress_along_[1 0 0]": {"strain_%": [-1.0, 0.0, 1.0], "stress_GPa": [-6.35, 0.0, 5.67], "volume_change_per_unit_strain": 0.67, "defect": {"change_in_formation_energy_meV": [86, 0, -86], "mean_distance_from_Cd_to_its_6_nearest_N_Å": [2.221, 2.226, 2.231]}}}, "run_times": ["PBEsol relaxation, in the DFT code (128 atoms): 63 s on 32 vCPUs (AMD EPYC 9755).", "PBEsol relaxation and search for lower states of the perfect supercell, in the DFT code (128 atoms): 64 s on 32 vCPUs (AMD EPYC).", "PBEsol relaxation and search for lower states, in the DFT code (128 atoms): 350 s on 32 vCPUs (AMD EPYC 9755).", "PBEsol relaxations and searches for lower states under strain of the perfect supercell, in the DFT code, 3 runs (128 atoms): 137 to 483 s each on 32 vCPUs (AMD EPYC).", "PBEsol relaxations and searches for lower states under strain, in the DFT code, 3 runs (128 atoms): 596 to 1,279 s each on 32 vCPUs (AMD EPYC, Intel Xeon).", "r²SCAN relaxation and search for lower states of the perfect supercell, in the DFT code (128 atoms): 95 s on 32 vCPUs (AMD EPYC).", "r²SCAN relaxation and search for lower states, in the DFT code (128 atoms): 489 s on 32 vCPUs (AMD EPYC 9755).", "RPBE relaxation and search for lower states of the perfect supercell, in the DFT code (128 atoms): 60 s on 32 vCPUs (AMD EPYC).", "RPBE relaxation and search for lower states, in the DFT code (128 atoms): 303 s on 32 vCPUs (Intel Xeon)."]}